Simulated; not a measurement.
{"material": "Cd(0001) on LiCl(001) (rock salt structure)", "family": "metal films on oxides and halides", "design": {"metal": "Cd(0001)", "substrate": "LiCl(001)"}, "interface": "Cd(0001) on LiCl(001) (rock salt structure)", "metal_structure": "hcp", "model": "A clean film on a clean face, at 0 K. It is strained to a common cell with at least six of its atoms to a layer, and never to a smaller one or a multiple of that, even where the two lattices match, so it usually meets the face at many different sites. The work of adhesion is the work to part them, or twice the metal's surface energy if that is less. The contact angle follows from it by the Young–Dupré equation.", "method": "r²SCAN+rVV10 with PAW, in the DFT code. The learned potential PET-MAD searched for the face's reconstruction and the film's placing, and DFT relaxed the lowest that it found, with the ceramic's lower half held and the film's outer layers rigid. There is no dipole correction. Each material's crystal, the ceramic's surface energy and the metal's were calculated once beforehand, and aren't among this design's timed runs. The crystals are from the DFT code, and a surface energy whose method isn't given above is from the DFT code.", "check_against_measurements": {"summary": "The work of adhesion was compared with published wetting, mostly read at second hand (Harding 1970, Ogino 1973, Li 1992, Gladkikh 2015, and others). Nearly all is of liquid drops, whose works were divided by 0.78, the median ratio of the liquids' measured tensions to the calculated surface energies. On 46 pairs, changes were 0.73 J/m² off, against 0.84 for predicting none, but changes of substrate alone were no better than predicting none, and Fe, Co and Ni on silica came out about 1 J/m² too low. So the least change is supported only for a change of metal. A single contact angle, fitted to all pairs, does better, at 0.60. Pairs that reacted in the laboratory were left out, though some are allowed here, such as Ti on MgO. The angle was not scored, and the height and the barrier are unchecked. Three pairs that were found later, on Y₂O₃ and BaTiO₃, were missed by 0.4 to 0.6 J/m², and leave those figures nearly as they are. Only 16 of the listed crystals were compared, so the rest are unchecked, as are films of Sb, Bi and compounds.", "properties": {"work of adhesion": {"bar": "missed, with an error in a change of 0.73 J/m² where at most 0.45 was allowed, and 73% of signs right where 80% were needed", "least_change_taken_as_resolved": "0.8 J/m²"}}, "failed": {"a work of adhesion's change between two substrates": "an error in a change of 0.68 J/m², against a bar of 0.45 and 0.60 for predicting no change"}}, "work_of_adhesion_J_per_m2": 0.29, "work_to_part_J_per_m2": 0.29, "work_to_part_before_sides_relax_J_per_m2": 0.31, "work_to_part_by_PET_MAD_J_per_m2": 0.17, "given_back_as_sides_relax_J_per_m2": {"film": 0.01, "ceramic": 0.0}, "contact_angle_degrees": 111, "metal_surface_energy_J_per_m2": 0.46, "ceramic_surface_energy_mean_of_both_faces_J_per_m2": 0.29, "first_layer_above_highest_ceramic_atom_angstrom": 3.45, "first_layer_to_nearest_ceramic_atom": {"Cd–Cl": {"least_angstrom": 3.29, "mean_angstrom": 3.73, "film_atoms": 14, "film_atoms_near_the_least": 7, "near_means_within_angstrom": 0.35}, "Cd–Li": {"least_angstrom": 3.7, "mean_angstrom": 3.86, "film_atoms": 14, "film_atoms_near_the_least": 12, "near_means_within_angstrom": 0.35}}, "in_the_top_angstrom_of_a_cell_of_the_bare_face": "1 Cl and 1 Li", "area_angstrom2": 103.2, "film_principal_strains": [-0.0121, -0.0223], "angle_as_laid_between_film_shortest_in_plane_bond_and_face_shortest_repeat_degrees": 15.3, "k_mesh": [5, 2, 1], "electron_barrier_with_HSE06_edges_eV": 3.51, "ceramic_HSE06_gap_on_its_mesh_eV": 7.9, "barrier_range_over_the_middle_atoms_eV": 0.15, "barrier_definition": "The bulk's HSE06 conduction edge, lined up on the electrostatic potential at the slab's middle atoms, less the slab's r²SCAN+rVV10 Fermi level. The range is the span of those atoms' line-ups. That span is between single sites of a thin, relaxed slab, and isn't the mean's error. In 173 test designs the innermost atoms alone moved the mean by at most about 0.25 eV.", "crystals": ["LiCl is indexed in Fm-3m, with a = 5.080 Å, as DFT relaxed it. It started from the Crystallography Open Database's entry 1010326, which PET-MAD relaxed first."], "structure_relaxed_by_PET_MAD": {"cell_angstrom": [[3.592, 3.592, 0.0], [-14.368, 14.368, 0.0], [0.0, 0.0, 31.021]], "elements": ["Cl", "Cl", "Cl", "Cl", "Cl", "Cl", "Cl", "Cl", "Li", "Li", "Li", "Li", "Li", "Li", "Li", "Li", "Cl", "Cl", "Cl", "Cl", "Cl", "Cl", "Cl", "Cl", "Li", "Li", "Li", "Li", "Li", "Li", "Li", "Li", "Cl", "Cl", "Cl", "Cl", "Cl", "Cl", "Cl", "Cl", "Li", "Li", "Li", "Li", "Li", "Li", "Li", "Li", "Cl", "Cl", "Cl", "Cl", "Cl", "Cl", "Cl", "Cl", "Li", "Li", "Li", "Li", "Li", "Li", "Li", "Li", "Cd", "Cd", "Cd", "Cd", "Cd", "Cd", "Cd", "Cd", "Cd", "Cd", "Cd", "Cd", "Cd", "Cd", "Cd", "Cd", "Cd", "Cd", "Cd", "Cd", "Cd", "Cd", "Cd", "Cd", "Cd", "Cd", "Cd", "Cd", "Cd", "Cd", "Cd", "Cd", "Cd", "Cd", "Cd", "Cd", "Cd", "Cd", "Cd", "Cd", "Cd", "Cd", "Cd", "Cd", "Cd", "Cd", "Cd", "Cd", "Cd", "Cd", "Cd", "Cd", "Cd", "Cd", "Cd", "Cd"], "positions_angstrom": [[-8.981, 12.569, 5.5], [-8.981, 16.161, 5.5], [-5.389, 8.977, 5.5], [-5.389, 12.569, 5.5], [-1.797, 5.385, 5.5], [-1.797, 8.977, 5.5], [-12.573, 16.161, 5.5], [1.795, 5.385, 5.5], [-7.186, 14.365, 5.667], [-10.778, 14.365, 5.667], [-3.594, 10.773, 5.667], [-7.186, 10.773, 5.667], [-0.002, 7.181, 5.667], [-3.594, 7.181, 5.667], [-10.778, 17.957, 5.667], [-0.002, 3.589, 5.667], [-10.776, 10.776, 8.105], [-10.776, 14.368, 8.105], [-7.184, 7.184, 8.105], [-7.184, 10.776, 8.105], [-3.592, 3.592, 8.105], [-3.592, 7.184, 8.105], [0.0, 0.0, 8.105], [-0.0, 3.592, 8.105], [-8.98, 12.572, 8.105], [-12.572, 12.572, 8.105], [-5.388, 8.98, 8.105], [-8.98, 8.98, 8.105], [-1.796, 5.388, 8.105], [-5.388, 5.388, 8.105], [1.796, 1.796, 8.105], [-1.796, 1.796, 8.105], [-8.979, 12.573, 10.703], [-12.57, 12.573, 10.686], [-5.386, 8.98, 10.693], [-8.979, 8.982, 10.687], [-1.795, 5.389, 10.683], [-5.389, 5.39, 10.7], [1.796, 1.798, 10.693], [-1.794, 1.795, 10.7], [-10.777, 10.781, 10.635], [-10.774, 14.372, 10.624], [-7.183, 7.188, 10.628], [-7.186, 10.783, 10.624], [-3.592, 3.598, 10.622], [-3.594, 7.189, 10.634], [-0.001, 0.006, 10.628], [-0.0, 3.596, 10.633], [-7.185, 14.369, 13.367], [-10.779, 14.375, 13.345], [-3.599, 10.785, 13.357], [-7.176, 10.773, 13.347], [0.002, 7.184, 13.339], [-3.586, 7.177, 13.364], [3.601, 3.585, 13.355], [-0.007, 3.598, 13.367], [-8.977, 12.576, 13.107], [-8.973, 16.16, 13.074], [-5.376, 8.971, 13.086], [-5.4, 12.586, 13.077], [-1.801, 5.391, 13.07], [-1.805, 8.985, 13.102], [1.784, 1.811, 13.087], [1.802, 5.38, 13.1], [2.168, 5.21, 17.081], [5.017, 5.953, 17.031], [0.127, 7.255, 16.54], [2.958, 8.014, 16.737], [-1.916, 9.295, 17.081], [0.893, 10.08, 16.769], [-3.961, 11.344, 16.621], [-1.171, 12.143, 17.02], [-6.019, 13.4, 16.921], [-3.217, 14.192, 16.563], [-8.089, 15.471, 16.888], [-5.26, 16.234, 17.092], [-10.149, 17.531, 16.639], [-7.303, 18.278, 16.555], [1.771, 6.851, 19.816], [4.591, 7.612, 19.872], [-0.267, 8.888, 19.822], [2.549, 9.666, 19.751], [-2.336, 10.952, 19.862], [0.495, 11.709, 19.872], [-4.375, 12.998, 19.767], [-1.562, 13.778, 19.79], [-6.437, 15.049, 19.871], [-3.604, 15.814, 19.848], [-8.487, 17.11, 19.76], [-5.671, 17.882, 19.841], [3.834, 4.78, 19.865], [-7.708, 19.923, 19.794], [2.21, 5.228, 22.735], [5.032, 5.998, 22.735], [0.157, 7.281, 22.735], [2.98, 8.051, 22.735], [-1.895, 9.334, 22.735], [0.927, 10.103, 22.735], [-3.948, 11.386, 22.735], [-1.126, 12.156, 22.735], [-6.0, 13.439, 22.735], [-3.178, 14.208, 22.735], [-8.053, 15.491, 22.735], [-5.231, 16.261, 22.735], [-10.106, 17.544, 22.735], [-7.283, 18.313, 22.735], [1.782, 6.853, 25.521], [4.604, 7.623, 25.521], [-0.27, 8.906, 25.521], [2.552, 9.676, 25.521], [-2.323, 10.958, 25.521], [0.499, 11.728, 25.521], [-4.376, 13.011, 25.521], [-1.553, 13.781, 25.521], [-6.428, 15.064, 25.521], [-3.606, 15.833, 25.521], [-8.481, 17.116, 25.521], [-5.658, 17.886, 25.521], [3.835, 4.801, 25.521], [-7.711, 19.938, 25.521]]}, "structure_relaxed_by_DFT": {"cell_angstrom": [[3.592, 3.592, 0.0], [-14.368, 14.368, 0.0], [0.0, 0.0, 31.021]], "elements": ["Cl", "Cl", "Cl", "Cl", "Cl", "Cl", "Cl", "Cl", "Li", "Li", "Li", "Li", "Li", "Li", "Li", "Li", "Cl", "Cl", "Cl", "Cl", "Cl", "Cl", "Cl", "Cl", "Li", "Li", "Li", "Li", "Li", "Li", "Li", "Li", "Cl", "Cl", "Cl", "Cl", "Cl", "Cl", "Cl", "Cl", "Li", "Li", "Li", "Li", "Li", "Li", "Li", "Li", "Cl", "Cl", "Cl", "Cl", "Cl", "Cl", "Cl", "Cl", "Li", "Li", "Li", "Li", "Li", "Li", "Li", "Li", "Cd", "Cd", "Cd", "Cd", "Cd", "Cd", "Cd", "Cd", "Cd", "Cd", "Cd", "Cd", "Cd", "Cd", "Cd", "Cd", "Cd", "Cd", "Cd", "Cd", "Cd", "Cd", "Cd", "Cd", "Cd", "Cd", "Cd", "Cd", "Cd", "Cd", "Cd", "Cd", "Cd", "Cd", "Cd", "Cd", "Cd", "Cd", "Cd", "Cd", "Cd", "Cd", "Cd", "Cd", "Cd", "Cd", "Cd", "Cd", "Cd", "Cd", "Cd", "Cd", "Cd", "Cd", "Cd", "Cd"], "positions_angstrom": [[-8.981, 12.569, 5.5], [-8.981, 16.161, 5.5], [-5.389, 8.977, 5.5], [-5.389, 12.569, 5.5], [-1.797, 5.385, 5.5], [-1.797, 8.977, 5.5], [-12.573, 16.161, 5.5], [1.795, 5.385, 5.5], [-7.186, 14.365, 5.667], [-10.778, 14.365, 5.667], [-3.594, 10.773, 5.667], [-7.186, 10.773, 5.667], [-0.002, 7.181, 5.667], [-3.594, 7.181, 5.667], [-10.778, 17.957, 5.667], [-0.002, 3.589, 5.667], [-10.776, 10.776, 8.105], [-10.776, 14.368, 8.105], [-7.184, 7.184, 8.105], [-7.184, 10.776, 8.105], [-3.592, 3.592, 8.105], [-3.592, 7.184, 8.105], [0.0, 0.0, 8.105], [0.0, 3.592, 8.105], [-8.98, 12.572, 8.105], [-12.572, 12.572, 8.105], [-5.388, 8.98, 8.105], [-8.98, 8.98, 8.105], [-1.796, 5.388, 8.105], [-5.388, 5.388, 8.105], [1.796, 1.796, 8.105], [-1.796, 1.796, 8.105], [-8.978, 12.574, 10.648], [-12.569, 12.574, 10.645], [-5.385, 8.982, 10.646], [-8.978, 8.983, 10.645], [-1.793, 5.391, 10.645], [-5.386, 5.39, 10.648], [1.798, 1.799, 10.646], [-1.794, 1.798, 10.648], [-10.774, 10.778, 10.692], [-10.774, 14.371, 10.675], [-7.183, 7.188, 10.682], [-7.18, 10.778, 10.677], [-3.589, 3.595, 10.674], [-3.589, 7.186, 10.691], [0.004, 0.001, 10.685], [0.002, 3.595, 10.69], [-7.181, 14.371, 13.226], [-10.774, 14.375, 13.222], [-3.592, 10.785, 13.224], [-7.176, 10.778, 13.222], [0.006, 7.189, 13.223], [-3.586, 7.186, 13.226], [3.601, 3.592, 13.225], [0.001, 3.599, 13.226], [-8.977, 12.574, 13.109], [-8.974, 16.165, 13.105], [-5.382, 8.98, 13.105], [-5.387, 12.578, 13.104], [-1.792, 5.392, 13.104], [-1.795, 8.986, 13.11], [1.795, 1.802, 13.106], [1.802, 5.388, 13.109], [2.171, 5.196, 16.798], [5.002, 5.958, 16.766], [0.124, 7.248, 16.506], [2.949, 8.013, 16.65], [-1.927, 9.294, 16.806], [0.892, 10.07, 16.666], [-3.975, 11.346, 16.577], [-1.164, 12.124, 16.756], [-6.033, 13.402, 16.725], [-3.215, 14.179, 16.534], [-8.089, 15.458, 16.719], [-5.266, 16.226, 16.808], [-10.144, 17.515, 16.595], [-7.312, 18.276, 16.52], [1.751, 6.833, 19.535], [4.574, 7.596, 19.542], [-0.29, 8.874, 19.536], [2.529, 9.651, 19.522], [-2.355, 10.936, 19.541], [0.473, 11.697, 19.542], [-4.396, 12.984, 19.523], [-1.581, 13.761, 19.527], [-6.456, 15.035, 19.542], [-3.626, 15.8, 19.539], [-8.506, 17.095, 19.522], [-5.69, 17.865, 19.539], [3.812, 4.768, 19.541], [-7.73, 19.909, 19.529], [2.195, 5.212, 22.315], [5.017, 5.982, 22.315], [0.143, 7.265, 22.315], [2.965, 8.035, 22.315], [-1.91, 9.318, 22.315], [0.912, 10.087, 22.315], [-3.962, 11.37, 22.315], [-1.14, 12.14, 22.315], [-6.015, 13.423, 22.315], [-3.193, 14.192, 22.315], [-8.068, 15.475, 22.315], [-5.245, 16.245, 22.315], [-10.12, 17.528, 22.315], [-7.298, 18.298, 22.315], [1.768, 6.837, 25.101], [4.59, 7.607, 25.101], [-0.285, 8.89, 25.101], [2.537, 9.66, 25.101], [-2.338, 10.943, 25.101], [0.485, 11.712, 25.101], [-4.39, 12.995, 25.101], [-1.568, 13.765, 25.101], [-6.443, 15.048, 25.101], [-3.62, 15.817, 25.101], [-8.495, 17.1, 25.101], [-5.673, 17.87, 25.101], [3.82, 4.785, 25.101], [-7.726, 19.922, 25.101]]}, "run_times": ["search of a film's placings with PET-MAD (120 atoms): 83 s on 16 vCPUs (Intel Xeon).", "r²SCAN+rVV10 relaxation of a slab, 5 runs (56 to 120 atoms): 72 to 777 s each on 16 vCPUs (AMD EPYC, Intel Xeon).", "r²SCAN+rVV10 relaxation of a joined cell (120 atoms): 936 s on 16 vCPUs (Intel Xeon).", "r²SCAN+rVV10 relaxation of a bare slab, 2 runs (64 atoms): 25 to 27 s each on 16 vCPUs (AMD EPYC).", "r²SCAN+rVV10 relaxation of a bare film in the DFT code, 2 runs (56 atoms): 114 to 151 s each on 16 vCPUs (AMD EPYC).", "r²SCAN+rVV10 single point of a crystal (2 atoms): 3 s on 16 vCPUs (AMD EPYC).", "HSE06 single point of a crystal (2 atoms): 4 s on 16 vCPUs (AMD EPYC).", "r²SCAN+rVV10 single point of a joined cell (120 atoms): 60 s on 16 vCPUs (AMD EPYC)."]}